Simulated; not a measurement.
{"formula": "Fe2(SeO3)3", "space_group": "P6_3/m", "property": "magnetic ground state among collinear orders", "method": {"name": "r²SCAN+U (U = 2.5 eV on Fe)", "program": "dft", "known_error": "On oxides and halides with a U in our tests, it told rightly whether a magnet has a net moment or is an antiferromagnet in 158 of 184, missed measured ordered moments by 0.3 μB on average, and gave an order to 10 of 11 that really have none. Its competing phases and elements may have used one too. Put on one zero, their energies agreed within 0.13 meV per atom in nine of ten, but about one magnetic run in fifty ended in another state."}, "notes": ["The moments are spins alone, and a site's is that within a sphere whose radius is about 0.4 of its atom's shortest bond.", "A label such as O2 counts that element's sites, in the structure's order.", "In our tests on oxides, the gap in r²SCAN with a U missed measured ones by 0.5 eV on average, and was about as often too wide as too narrow."], "caution": "Some of these results are doubtful; see the notes after them.", "values": {"magnetic_order": "antiferromagnetic", "kind_of_order_is_decided_in_this_method": true, "net_moment_μB_per_formula_unit": 0.0, "site_moments_μB": {"Fe": [3.95, -3.95], "O2": [0.08, -0.08]}, "list_of_orders": [{"order": "the ground state's order (spins opposed in all of the Fe–Fe pairs at 2.98 Å, all at 4.38 Å and none at 4.63 Å)", "energy_meV_per_magnetic_atom": -24}, {"order": "spins opposed in none of the Fe–Fe pairs at 2.98 Å, all at 4.38 Å and half at 4.63 Å", "energy_meV_per_magnetic_atom": -23}, {"order": "spins opposed in all of the Fe–Fe pairs at 2.98 Å, all at 4.38 Å and 1/3 at 4.63 Å", "energy_meV_per_magnetic_atom": -22}, {"order": "spins opposed in all of the Fe–Fe pairs at 2.98 Å, all at 4.38 Å and 2/3 at 4.63 Å", "energy_meV_per_magnetic_atom": -19.8}, {"order": "parallel spins", "energy_meV_per_magnetic_atom": 0}]}, "structure": {"cell": {"a": 7.942, "c": 7.371}, "sites": [["Fe", "4f", "1/3", "2/3", 0.0467], ["Se", "6h", 0.3056, 0.0331, 0.25], ["O", "6h", 0.1203, 0.5221, 0.25], ["O", "12i", 0.1781, 0.7599, 0.5706]], "relaxed_in": "r²SCAN+U (U = 2.5 eV on Fe)", "starting_structure": "a measured one from the Crystallography Open Database"}, "ground_state": {"method": "r²SCAN+U", "program": "dft", "energy_above_hull_meV_per_atom": 0}, "notes_on_the_results": {"notes": ["By their coarse meshes of k-points, the list's energies can be several meV off.", "Spins are opposed in all of the Fe–Fe pairs at 3.00 Å. The spins form alternating (111) layers, 1.7 Å apart.", "This is the lowest state found from 12 collinear starts. The list's distances and energies, per Fe, are from rougher runs with fewer k-points, on the structure relaxed from parallel spins. With the two compared states relaxed and with the full k-points, this state lies 24 meV per Fe below parallel spins. The list leaves out further states, from −18.0 up."]}}